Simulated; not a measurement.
{"material": "amorphous SiO₂/largely crystalline HfO₂ with an oxide layer of Th, at 3.6×10¹⁴ cations/cm²", "family": "thinner and thicker dipole layers between amorphous silica and largely crystalline hafnia", "design": {"dopant": "Th", "codopant": null, "share": 50, "cations": 4}, "added_cations_1e14_per_cm2": {"Th": 3.63}, "method": "Learned potentials made this structure. NEP89 quenched the two films, and PET-MAD relaxed them, and then, with every mass set to 25 u, melted the middle of the stack at 5000 K, held it at 3200 K for 4.5 ps, cooled it to 1400 K in 9 ps and then to 100 K, and relaxed it. r²SCAN at 500 eV (PAW, Γ point, dipole correction) then relaxed it for up to 12 steps, towards 0.12 eV/Å. Atoms tagged 0 stayed where the potentials put them, and those tagged 2 moved as one body. The undoped stacks' and crystalline oxides' values were calculated beforehand in the DFT code, with the same PAW files. A threshold shift is the vacuum step of a blank, which is the same stack with a layer of HfO₂, less this stack's. The blank's layer has as many cations as this one. What HSE06 adds to the blank is taken from a blank with eight. No cell was tested for whether bonds still join the silica to the hafnia.", "check_against_measurements": "At this dose the method failed its check. With La, Al and Y, mean shifts from the blank were 0.165 V off, where predicting no shift gives 0.166, though the three came out in the measured order. From the stack with no layer, which wasn't the check's zero, they were 0.05 V off. The measured values were interpolated or scaled from other doses, and the other elements and quantities are unchecked at this one. No measured shift was compared for Th.", "limits": "There is no silicon channel, gate metal or fixed charge, and the layer was put at the interface by hand. The potentials have no explicit long-range electrostatics. PET-MAD's energies favour large dipoles more than r²SCAN's do, so it probably exaggerates differences between layers. The slab's free faces can set its gap. The melt's height is fixed by an assumed volume for each oxide, which the added thickness mostly repeats.", "note": "This is one small glass. Its step scatters from glass to glass by 0.6 to 1.2 V, depending on the layer, so only the mean of many is a prediction. A state's shares are as the DFT code divides it among the atoms, and another division would give other shares.", "zero_of_the_shifts": "The blank only adds HfO₂ to HfO₂, which should shift nothing, yet its vacuum step lies 0.21 ± 0.05 V from that of the stack with no layer, for an unknown cause. So the zero of these shifts is unsure by about that much, and those from the blank were mostly more negative than the measured ones.", "threshold_shift_of_all_cells_V": {"mean": -0.391, "standard_error": 0.071, "cells": 128, "mean_from_the_stack_with_no_layer": -0.178}, "r2SCAN": {"vacuum_step_hafnia_less_silica_eV": -0.732, "slab_gap_eV": 4.331, "highest_filled_state_shares": {"O": 0.95, "Si": 0.0, "Hf": 0.04, "Th": 0.0}, "lowest_empty_state_shares": {"O": 0.47, "Si": 0.02, "Hf": 0.2, "Th": 0.31}, "threshold_shift_V": -0.596, "largest_force_left_eV_per_angstrom": 0.437, "dopants": {"Th": {"effective_coordination_number": 5.15, "oxygen_bond_angstrom": 2.295, "share_of_its_oxygens_on_Si": 0.52, "share_of_its_oxygens_on_Hf": 0.57}}, "Si_O_Si_bridges": 42, "oxygens_on_one_Si": 12, "O_O_bonds": 0}, "structure_from_the_learned_potentials": {"cell_angstrom": [10.5, 10.5, 28.0], "elements": "O Si O O Si O O O Si O O O Si Si O O Si O O Si Si Si O O O O O O O Si Si O O Si O Si Si O Si O O O O O O O Si O O Si O Si O Si O Si O O O Si O O O Si O O Si Si O O O O O O Hf O O Hf O Hf O Hf O O Hf O O O O O O Hf O O Hf Hf O O Hf O Hf O O O O O O Hf Hf Hf O Hf O Hf Hf O Hf O O O O Hf O O O Hf Hf O O Hf O O O Hf O O Hf O O O Hf O O O O O Th O O O Th O O Th O Th", "tags": "111010011110011110000000011011011100110100001000111110100110100100001011222122221211212122112121111122112111112221121122112212211222121112221221111111111111", "positions_angstrom": [[1.76, 5.67, 17.202], [8.477, 3.854, 15.1], [5.932, 6.102, 9.139], [5.727, 4.44, 7.298], [5.865, 8.44, 10.944], [9.86, 3.636, 5.899], [4.069, 10.345, 7.637], [5.125, 5.591, 14.009], [0.537, 8.667, 11.1], [6.937, 3.854, 9.678], [4.072, 8.164, 14.299], [3.89, 1.062, 5.295], [5.192, 7.603, 6.083], [5.953, 1.133, 11.099], [10.109, 5.741, 12.424], [3.126, 5.967, 9.294], [1.489, 6.12, 9.361], [2.062, 2.992, 5.648], [9.553, 6.292, 6.057], [6.739, 4.906, 8.456], [4.602, 10.347, 6.092], [10.162, 10.208, 6.525], [0.714, 2.523, 7.835], [4.682, 3.587, 5.211], [3.867, 2.398, 7.553], [8.394, 5.475, 14.876], [2.385, 1.314, 12.193], [0.279, 1.008, 5.727], [8.892, 2.261, 8.982], [8.498, 8.646, 9.38], [3.622, 2.554, 5.934], [1.051, 7.376, 10.275], [5.209, 2.001, 12.232], [5.322, 7.168, 13.767], [6.201, 0.14, 6.26], [4.479, 6.776, 8.926], [1.73, 2.282, 13.336], [0.531, 1.46, 10.284], [4.22, 1.172, 8.579], [3.003, 1.12, 9.624], [7.399, 4.626, 5.323], [4.439, 8.884, 5.385], [8.222, 4.952, 7.77], [5.248, 6.187, 5.288], [5.515, 1.325, 9.511], [1.017, 6.368, 7.764], [5.783, 4.693, 5.706], [9.318, 7.638, 8.392], [1.05, 1.129, 14.347], [0.041, 4.426, 11.569], [1.741, 9.711, 10.889], [1.939, 0.794, 10.751], [0.335, 8.513, 12.718], [8.778, 4.847, 6.223], [5.839, 10.013, 11.386], [7.301, 9.563, 6.762], [8.658, 9.953, 5.984], [0.879, 3.384, 12.485], [0.131, 8.152, 18.586], [10.303, 7.266, 7.148], [7.497, 1.652, 11.092], [10.142, 0.188, 8.079], [4.367, 7.405, 7.453], [8.111, 2.89, 10.249], [7.586, 9.566, 8.365], [0.325, 8.695, 6.494], [10.347, 1.604, 8.846], [0.586, 2.57, 6.219], [9.145, 3.73, 11.138], [6.732, 8.081, 6.36], [7.377, 8.06, 10.413], [4.672, 8.091, 9.903], [8.757, 9.507, 20.775], [5.258, 6.784, 20.974], [1.759, 8.258, 22.36], [7.277, 3.266, 14.212], [3.5, 1.863, 22.784], [0.005, 0.422, 21.254], [5.251, 4.255, 20.777], [0.005, 5.671, 21.261], [6.594, 7.952, 14.529], [5.26, 8.258, 22.364], [6.954, 5.422, 19.122], [1.998, 2.844, 16.946], [7.006, 0.42, 21.261], [6.97, 8.116, 19.004], [7.004, 1.86, 22.789], [6.668, 0.606, 15.319], [0.008, 9.554, 22.727], [1.756, 6.784, 20.972], [10.399, 2.985, 18.439], [5.278, 9.265, 18.771], [1.754, 1.534, 20.968], [1.756, 0.189, 16.96], [8.752, 3.007, 22.365], [3.548, 6.736, 17.508], [3.438, 0.202, 19.068], [9.626, 9.187, 10.432], [5.451, 9.583, 15.425], [8.58, 8.068, 17.051], [1.752, 3.006, 22.361], [7.011, 9.554, 22.737], [3.497, 5.408, 19.092], [5.32, 8.084, 16.981], [3.507, 7.114, 22.784], [5.213, 0.126, 17.286], [3.537, 8.115, 18.961], [3.476, 1.498, 17.384], [1.764, 9.413, 18.61], [5.25, 4.027, 18.607], [0.004, 1.859, 22.785], [3.506, 5.671, 21.259], [8.757, 6.785, 20.973], [7.024, 6.782, 17.54], [1.713, 4.116, 18.6], [8.755, 1.537, 20.972], [10.426, 6.752, 17.229], [3.554, 2.886, 18.873], [3.51, 9.556, 22.735], [0.009, 7.112, 22.788], [9.992, 3.358, 14.914], [8.815, 9.455, 18.602], [5.263, 9.505, 20.779], [5.256, 1.533, 20.975], [6.955, 2.878, 18.772], [8.759, 8.258, 22.362], [7.005, 5.67, 21.262], [8.216, 3.119, 16.632], [5.257, 5.537, 17.179], [3.505, 0.42, 21.258], [6.995, 4.302, 22.738], [1.762, 9.505, 20.774], [2.291, 8.235, 16.758], [5.252, 3.008, 22.363], [7.021, 0.158, 19.048], [0.053, 0.073, 19.133], [6.941, 1.408, 17.224], [8.746, 4.257, 20.78], [7.01, 7.11, 22.789], [1.752, 4.255, 20.778], [8.708, 4.071, 18.67], [10.498, 4.302, 22.734], [3.501, 4.305, 22.735], [2.934, 3.032, 14.113], [0.864, 4.846, 10.181], [3.752, 0.16, 15.167], [5.114, 3.25, 14.117], [5.138, 2.683, 16.782], [8.755, 5.59, 17.356], [8.749, 0.418, 17.165], [2.008, 9.371, 14.809], [0.035, 5.401, 19.126], [0.149, 7.513, 15.308], [0.012, 1.808, 16.43], [5.628, 7.455, 12.2], [9.154, 7.157, 13.737]]}, "structure_after_r2SCAN": {"cell_angstrom": [10.5, 10.5, 28.0], "elements": "O Si O O Si O O O Si O O O Si Si O O Si O O Si Si Si O O O O O O O Si Si O O Si O Si Si O Si O O O O O O O Si O O Si O Si O Si O Si O O O Si O O O Si O O Si Si O O O O O O Hf O O Hf O Hf O Hf O O Hf O O O O O O Hf O O Hf Hf O O Hf O Hf O O O O O O Hf Hf Hf O Hf O Hf Hf O Hf O O O O Hf O O O Hf Hf O O Hf O O O Hf O O Hf O O O Hf O O O O O Th O O O Th O O Th O Th", "tags": "111010011110011110000000011011011100110100001000111110100110100100001011222122221211212122112121111122112111112221121122112212211222121112221221111111111111", "positions_angstrom": [[1.328, 6.233, 16.811], [8.222, 4.149, 14.596], [5.956, 6.13, 9.109], [5.727, 4.44, 7.298], [5.917, 8.431, 10.987], [9.86, 3.636, 5.899], [4.069, 10.345, 7.637], [4.902, 5.682, 13.876], [0.64, 8.726, 10.868], [6.925, 3.854, 9.676], [3.885, 8.288, 14.05], [3.89, 1.062, 5.295], [5.192, 7.603, 6.083], [5.931, 1.122, 11.001], [10.107, 5.88, 12.15], [3.153, 5.926, 9.266], [1.519, 6.083, 9.305], [2.062, 2.992, 5.648], [9.553, 6.292, 6.057], [6.739, 4.906, 8.456], [4.602, 10.347, 6.092], [10.162, 10.208, 6.525], [0.714, 2.523, 7.835], [4.682, 3.587, 5.211], [3.867, 2.398, 7.553], [8.186, 5.749, 14.305], [2.172, 1.153, 12.241], [0.279, 1.008, 5.727], [8.882, 2.247, 8.977], [8.506, 8.656, 9.349], [3.622, 2.554, 5.934], [1.104, 7.359, 10.188], [5.018, 1.981, 11.978], [5.157, 7.251, 13.814], [6.201, 0.14, 6.26], [4.479, 6.776, 8.926], [1.565, 2.314, 13.271], [0.531, 1.481, 10.275], [4.22, 1.172, 8.579], [3.082, 1.312, 9.7], [7.399, 4.626, 5.323], [4.439, 8.884, 5.385], [8.222, 4.952, 7.77], [5.248, 6.187, 5.288], [5.594, 1.231, 9.388], [1.017, 6.368, 7.764], [5.783, 4.693, 5.706], [9.318, 7.638, 8.392], [0.6, 1.298, 14.144], [0.03, 4.482, 11.449], [1.83, 9.733, 10.489], [1.951, 0.826, 10.694], [0.452, 8.667, 12.473], [8.778, 4.847, 6.223], [5.868, 10.011, 11.357], [7.301, 9.563, 6.762], [8.658, 9.953, 5.984], [0.965, 3.497, 12.328], [-0.339, 8.842, 18.307], [10.303, 7.266, 7.148], [7.466, 1.65, 11.076], [10.142, 0.188, 8.079], [4.367, 7.405, 7.453], [8.098, 2.882, 10.244], [7.586, 9.566, 8.365], [0.325, 8.695, 6.494], [10.347, 1.604, 8.846], [0.586, 2.57, 6.219], [9.144, 3.715, 11.119], [6.732, 8.081, 6.36], [7.434, 8.055, 10.428], [4.689, 8.015, 10.009], [8.308, 10.224, 20.361], [4.808, 7.501, 20.56], [1.309, 8.975, 21.946], [7.146, 3.523, 13.592], [3.05, 2.58, 22.37], [-0.445, 1.139, 20.84], [4.801, 4.972, 20.364], [-0.445, 6.388, 20.847], [6.301, 7.974, 14.819], [4.81, 8.974, 21.951], [6.528, 6.126, 18.677], [1.51, 3.436, 16.652], [6.556, 1.137, 20.847], [6.529, 8.839, 18.47], [6.554, 2.577, 22.375], [6.082, 1.248, 14.856], [-0.442, 10.27, 22.313], [1.306, 7.501, 20.558], [9.918, 3.669, 18.085], [4.792, 9.947, 18.37], [1.305, 2.251, 20.554], [1.48, 0.79, 16.612], [8.302, 3.724, 21.951], [3.076, 7.367, 17.166], [3.04, 0.9, 18.698], [9.66, 9.218, 10.349], [5.056, 10.035, 15.06], [8.26, 8.707, 16.689], [1.302, 3.723, 21.947], [6.561, 10.271, 22.323], [3.051, 6.088, 18.722], [4.712, 8.738, 16.672], [3.058, 7.831, 22.37], [4.755, 0.743, 16.825], [3.044, 8.797, 18.606], [3.062, 2.194, 17.025], [1.328, 10.057, 18.241], [4.84, 4.733, 18.205], [-0.446, 2.576, 22.371], [3.056, 6.388, 20.845], [8.307, 7.501, 20.559], [6.598, 7.472, 16.974], [1.251, 4.758, 18.211], [8.305, 2.254, 20.558], [10.017, 7.426, 16.909], [3.141, 3.588, 18.487], [3.06, 10.273, 22.322], [-0.441, 7.828, 22.374], [9.73, 3.612, 14.56], [8.355, 10.068, 18.217], [4.813, 10.222, 20.365], [4.806, 2.25, 20.561], [6.539, 3.562, 18.348], [8.309, 8.975, 21.948], [6.555, 6.386, 20.848], [7.782, 3.643, 16.159], [4.782, 6.205, 16.795], [3.055, 1.137, 20.844], [6.546, 5.019, 22.325], [1.312, 10.222, 20.36], [1.607, 8.733, 16.494], [4.802, 3.725, 21.95], [6.533, 0.874, 18.667], [-0.396, 0.815, 18.65], [6.484, 2.038, 16.88], [8.296, 4.974, 20.367], [6.56, 7.827, 22.376], [1.302, 4.972, 20.364], [8.242, 4.784, 18.231], [10.048, 5.019, 22.321], [3.051, 5.022, 22.322], [2.768, 2.924, 14.146], [0.84, 4.811, 10.039], [3.361, 0.29, 14.596], [4.992, 3.322, 13.82], [4.755, 3.302, 16.421], [8.309, 6.231, 16.833], [8.216, 0.949, 16.719], [1.573, 9.61, 14.391], [-0.441, 6.117, 18.696], [-0.338, 7.97, 14.881], [-0.378, 2.227, 16.266], [5.915, 7.577, 12.358], [8.932, 7.355, 13.199]]}, "run_times": ["melt and quench of 2 cells with the learned potential PET-MAD, 64 runs (156 atoms): 2,173 to 4,870 s each on 4 vCPUs (AMD EPYC, Intel Xeon).", "r²SCAN relaxation, 128 runs (156 atoms): 116 to 802 s each on 16 vCPUs (AMD EPYC, Intel Xeon).", "HSE06 single point, 4 runs (156 atoms): 356 to 681 s each on 16 vCPUs (AMD EPYC, Intel Xeon)."]}